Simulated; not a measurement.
{"formula": "FeNi2", "space_group": "I4_1/amd", "property": "plasma frequency and Fermi velocity", "method": {"name": "r²SCAN", "program": "The DFT code and BoltzTraP2 26.3.1", "known_error": "In our tests on 28 metals, its plasma frequencies missed the measured ones by 13% in the median and were mostly too high, most of all in the magnets Fe and FeSn, at 1.7 and 2.6 times the measured."}, "notes": ["BoltzTraP2 interpolated the bands from 2436 irreducible k-points. The sums over the Fermi surface are at 300 K, without spin–orbit coupling. The plasma frequency is Drude's, unscreened. All electrons are taken to have one mean free path λ, which isn't calculated. Correlations that make electrons heavier are left out.", "These are the figures of the magnetic order that is given, and can change much with that order.", "The remaining notes are on the crystal's structure and ground state.", "r²SCAN puts the magnetic metals Cr, Fe and Co too low in energy beside many of their compounds, so one that has been made can seem unstable, most of all where that element is among its competing phases.", "r²SCAN can give a metal moments that are too large, or that the real one lacks, and can choose the wrong order."], "values": {"plasma_frequency_eV": 6.07, "rms_fermi_velocity_1e5_m_per_s": 3.85, "resistivity_times_mean_free_path_1e-16_ohm_m2": 9.76, "lowest_plasma_frequency_eV": 6.07, "highest_plasma_frequency_eV": 6.09, "resistivity_times_mean_free_path_along_best_axis_1e-16_ohm_m2": 9.34, "resistivity_times_mean_free_path_along_worst_axis_1e-16_ohm_m2": 10.7, "spin_polarisation_of_current_percent": 85}, "structure": {"origin_choice": 2, "cell": {"a": 3.523, "c": 21.236}, "sites": [["Fe", "8e", 0, 0.25, 0.2932], ["Ni", "8e", 0, 0.25, 0.125], ["Ni", "8e", 0, 0.25, 0.7921]], "relaxed_in": "r²SCAN", "starting_structure": "a calculated one from the Alexandria database"}, "ground_state": {"method": "r²SCAN", "program": "dft", "energy_above_hull_meV_per_atom": 15, "magnetic_order": "ferromagnetic"}, "notes_on_the_results": {"notes": ["The plasma frequency is 6.07 eV in the ab plane and 6.09 along c, with a root mean square of 6.07.", "The resistivity times λ is 9.34 × 10⁻¹⁶ Ω m² in the ab plane and 10.7 along c, with a harmonic mean of 9.76.", "The mean plasma frequency is 5.84 eV for the majority spin and 1.68 eV for the minority spin, which add in squares. In these sums the two spins have 0.13 and 0.91 states per eV and atom, with root-mean-square velocities of 10.3 and 1.14 × 10⁵ m/s. With one relaxation time, the current's spin polarisation is 85%, in favour of the majority spin."]}, "run_times": {"this_property": ["r²SCAN single point with band energies, 25 runs (12 atoms, 675 k-points, spin-polarised): from 20 s (bands at 160 k-points) to 37 s (bands at 271 k-points) on 16 vCPUs (AMD EPYC), summing to 11 min.", "BoltzTraP2, band interpolation and Boltzmann transport, 5 runs (12 atoms): from 49 s (25 bands, 72 irreducible k-points) to 98 s (26 bands, 2,436 irreducible k-points) on 4 vCPUs (Intel Xeon), summing to 5.4 min.", "Together these used 3.4 vCPU-hours."]}}